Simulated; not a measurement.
{"formula": "Li4InAsO6", "space_group": "C2", "property": "point defect", "of": {"defect": "Tm on In's site"}, "method": {"name": "r²SCAN supercell at one k-point, searched from several starting structures in PBEsol, corrected for its size, and set against HSE06's band edges, with the 4f electrons of Tm held in the core, as many as Tm³⁺ has", "program": "VASP 6.6.1, with our DFT code for the band edges and the permittivity, and pydefect 0.10.1 for the correction", "known_error": "This sort of defect wasn't checked systematically, but donors' levels deeper than 0.1 eV were 0.4 eV from measured ones on average, and anion vacancies' 0.6 eV; any level at which the 4f shell of Tm gains or loses an electron is missing, and so is any charge that needs one; formation energies were 0.5 eV off for Schottky and Frenkel pairs, nearly all in halides, and a like calculation of neutral oxygen vacancies was 0.8 eV off."}, "notes": ["Charges from +2 to −2 were calculated, in a supercell of 96 atoms whose images lie 10.2 Å apart. There, at one mean-value k-point, away from Γ, VASP relaxed 16 defect structures with PBEsol, and then, with r²SCAN, the best at each charge that the defect held. A relaxation stops, often at its first step in the second functional, once it is predicted to gain under 4 meV more in the first or 8 meV in the second, and that gain is counted. One that runs out of steps may have up to 50 meV left. The size correction (after Kumagai and Oba) uses a static permittivity of 12.1 to 18.3 by axis.", "The 4f electrons of Tm are held in the core, so any band edge, level or trapping that they would bring is left out.", "An electron that might trap itself beside it wasn't sought. Only the nearest neighbours are listed, so longer bonds may be left out. HSE06 often makes so wide a gap too narrow, by a few tenths of an eV or, in the widest, by over 2 eV, so levels may lie further from one edge or both than is given, and one just inside the true gap may be missed. The edges' error also passes into the formation energies of charged states, and of those with a shallow or localised carrier.", "The remaining notes are on the crystal's structure and ground state.", "The gap in r²SCAN is typically 20 to 30% too narrow, by our tests."], "caution": "Some of these results are doubtful; see the notes after them.", "values": {"host_band_gap_eV": 4.89, "stable_charges": [0], "further_charges_may_be_stable": true, "transition_levels": [], "formation_energy_with_fermi_level_at_valence_band_top_eV": {"0": 0.45}, "formation_energy_with_fermi_level_in_mid_gap_eV": 0.45, "growth_for_these_energies": {"favours_the_defect": "most", "chemical_potentials_from_elements_at_0_K_eV": {"Tm": -5.69, "In": -0.39}, "in_equilibrium_with": ["the phases into which the crystal would decompose, in its place", "solid LiInO₂ from the Materials Project", "solid LiTmO₂ (structure by analogy)"]}}, "structure": {"cell": {"a": 5.172, "b": 9.079, "c": 5.083, "beta": 109.05}, "sites": [["Li", "2a", 0, 0, 0], ["Li", "2a", 0, 0.2927, 0], ["Li", "2a", 0, 0.6666, 0], ["Li", "2b", 0, 0.819, 0.5], ["In", "2b", 0, 0.4836, 0.5], ["As", "2b", 0, 0.152, 0.5], ["O", "4c", 0.218, 0.0094, 0.729], ["O", "4c", 0.2222, 0.1524, 0.2791], ["O", "4c", 0.2166, 0.2977, 0.7289]], "relaxed_in": "r²SCAN", "starting_structure": "a calculated one from the Open Quantum Materials Database"}, "ground_state": {"method": "r²SCAN", "program": "our DFT code", "energy_above_hull_meV_per_atom": 89, "magnetic_order": "none"}, "notes_on_the_results": {"notes": ["Aligned by the mean electrostatic potential, HSE06's valence-band top lies 0.82 eV below r²SCAN's, and its conduction-band bottom 0.29 eV above r²SCAN's, whose gap is 3.78 eV with the supercell's settings. Unless it is said below, a deep level stays put while those edges move, so its depth changes by that edge's shift.", "At a charge of 0, it has 6 O at 2.18 Å, where In had 6 O at 2.15 Å. At a charge of −2, it has 6 O at 2.12 to 2.22 Å, where In had 6 O at 2.15 Å. At a charge of +1 the defect has the localised hole. It is shared by two O, which close from 2.64 to 2.33 Å and hold 52% and 35% of its orbital.", "These energies put the crystal 89 meV per atom above its competing phases of other formulas, so it is taken as level with them, which narrows the chemical potentials' range or fixes them.", "The following capture's numbers are only for information, and aren't settled, since the energy of one of its two charges isn't. At a charge of −2 the defect can capture a hole from the valence-band top, which frees 4.06 eV. The atoms then move, by 1.7 amu^½ Å in mass-weighted distance, and give 1.41 eV to phonons, so the emission peaks at 2.65 eV. Of that relaxation, 0.43 eV is the correction for the cell's size, mostly for the ions' polarisation beyond it. The motion and its forces are only those within the cell. By the forces that set off that motion, the phonons' mean energy is 62 meV, and so the Huang–Rhys factor is 23. That makes the band 0.70 eV wide at half its height in the cold, and 0.76 eV at 300 K. The two states' parabolas cross 1.2 eV up, which is the classical barrier to capture without light. Any error in HSE06's gap passes into these energies. This capture is at the level (−1/−2), 4.06 eV above the valence-band top and 0.83 eV below the conduction-band bottom. That isn't among the levels above, since the state at a charge of −1 misses being stable by 0.41 eV where it comes nearest. In that state, with one unpaired electron and 62% of the atoms' spin on one As and three O, it has 6 O at 2.14 to 2.21 Å, where In had 6 O at 2.15 Å.", "At a charge of −2, but for the move of the conduction-band bottom to HSE06's, electrons are bound hardly more deeply than in the perfect crystal, if at all, and may lie on the host. So that charge isn't counted. A hole traps itself beside it by 0.68 eV, and in the perfect crystal by 0.71 eV, so the defect hardly binds it, and the energy and levels at a charge of +1 aren't counted. Whether a charge more negative than 0 is stable isn't known, since that turns on an energy that this method can't give.", "These numbers aren't settled, and are only for information. With the Fermi level at the valence-band top, the formation energy came out at 1.11 eV at a charge of +2, −0.23 eV at +1, 5.34 eV at −1 and 9.40 eV at −2. A localised carrier's energy is from an orbital of the distorted cell without it, and moves with its band edge from r²SCAN to HSE06. Counted from the valence-band top, the runs put the level (+1/0) at 0.68 eV and the level (0/−2) at 4.47 eV.", "O₂ is taken as no richer than at 1000 K and 1 bar, and all else is at 0 K. No growth is in equilibrium with so unstable a crystal. Its own atoms' chemical potentials are on average 0.09 eV higher than those that are used, and one element's may be many times that, which would shift the formation energies, but not the levels."]}, "run_times": {"this_property": ["Our DFT code, r²SCAN single point (12 atoms, 100 k-points): 17 s on 4 vCPUs (Intel Xeon).", "Our DFT code, HSE06 single point with band energies (12 atoms, 48 k-points, bands at 1 k-point): 2.2 min on 16 vCPUs (Intel Xeon).", "Our DFT code, r²SCAN single point with band energies (12 atoms, 192 k-points, bands at 4 k-points): 28 s on 4 vCPUs (Intel Xeon).", "Our DFT code, r²SCAN DFPT Γ-point phonons, permittivity and Born charges with their ground state (12 atoms, 100 k-points, further k-points of its own for the field's response): 37 s on 16 vCPUs (Intel Xeon).", "pydefect, finite-size charge corrections, 22 runs: 1 to 3 s each on 4 vCPUs (AMD EPYC), summing to 45 s.", "Its runs, timed or not, include those on the perfect crystal, and any on an element, but not those behind its hull of competing phases."]}}